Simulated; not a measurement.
{"formula": "YInSe2", "space_group": "R-3m", "property": "refractive index and optical absorption", "method": {"name": "r²SCAN+rVV10 by independent particles, moved to HSE06's gap, without excitons, local fields, phonons or spin–orbit coupling", "program": "dft", "known_error": "In our tests on 54 crystals with direct gaps over 1.2 eV, it missed the refractive index measured below the gap by 3% on average, while Abbe numbers were about a quarter too high, and absorption near the edge was often only half the measured."}, "notes": ["The onsets share the error of HSE06's gap. In our tests on 150 semiconductors to which it gave 1 to 4 eV, HSE06 missed the measured gap by 0.3 eV on average, and was up to about 1 eV too narrow in ionic ones.", "Coordinates of k are in the reciprocal axes of the conventional cell."], "caution": "Some of these results are doubtful; see the notes after them.", "values": {"refractive_index_at_long_wavelengths": 2.91, "electronic_permittivity": 8.48, "refractive_index_at_589_nm": 3.37, "refractive_index_at_589_nm_by_polarisation": {"across c": 3.24, "along c": 3.61}, "birefringence_at_long_wavelengths": 0.186, "birefringence_at_589_nm": 0.366, "abbe_number": null, "onset_of_direct_absorption_at_1_per_μm_eV": 2.19, "onset_above_band_gap_eV": 1.01, "onset_of_direct_absorption_at_10_per_μm_eV": 2.76, "direct_absorption_at_589_nm_per_μm": 0.081, "efficiency_of_an_ideal_solar_cell_0.5_μm_thick_by_direct_absorption_percent": 8.5}, "structure": {"cell": {"a": 4.107, "c": 23.024}, "sites": [["Y", "3a", 0, 0, 0], ["In", "3b", 0, 0, 0.5], ["Se", "6c", 0, 0, 0.2633]], "relaxed_in": "r²SCAN+rVV10", "starting_structure": "a calculated one, made by putting other elements into a structure from the Materials Project or the Crystallography Open Database and relaxing it with the learned potential PET-OMat"}, "ground_state": {"method": "r²SCAN+rVV10", "program": "dft", "energy_above_hull_meV_per_atom": 33, "magnetic_order": "none"}, "notes_on_the_results": {"notes": ["Every transition is moved up by 0.22 eV, which makes the least direct gap 2.06 eV, as in HSE06. The band gap in HSE06 is 1.17 eV, and without phonons nothing is absorbed between the two.", "The transition across r²SCAN+rVV10's least direct gap, at the zone-boundary point k = (0, 0, 1.5), is weak: its Kane energy 2|p|²/m is 0.74 eV, as a mean over polarisations (0.05 across c and 2.1 along c). That is summed over the 3 transitions within about 0.03 eV of the lowest. The first transition at that point whose mean Kane energy is 1 eV or more lies 0.67 eV higher.", "The polarisations' onsets lie close together: their spread, from where one reaches 1 per μm to where all do, is 0.06 eV.", "Up to 9 eV, the mean ε₂, smoothed by 0.1 eV, has peaks of 17 at 3.9 eV, 19 at 4.6 eV and 3.1 at 8.4 eV.", "Light of 589 nm lies above the direct gap, so the index there is the real part of a complex one, which we haven't tested and which can change fast with the wavelength. The mean index rises by 0.4025 from 656 to 486 nm, for an Abbe number of 5.9, which doesn't count, since the crystal absorbs at or near those wavelengths.", "Sunlight (AM1.5G) offers 41.3 mA/cm² above the band gap of 1.17 eV, of which a film 500 nm thick on a mirror, with no reflection at its front, absorbs 10.9 by direct transitions. With only the radiative loss of a perfect absorber with that gap, a film's efficiency would be 8.5%. With so indirect a gap a real film also absorbs with a phonon's help, as silicon does, and could be far more efficient.", "The remaining notes are on the crystal's structure and ground state.", "At its size, the gap in r²SCAN+rVV10 is typically 20 to 40% too narrow, by our tests, and can be under half the real one."]}, "run_times": {"this_property": ["HSE06 single point with band energies (4 atoms, 196 k-points, bands at 3 k-points): 18 s on 16 vCPUs (AMD EPYC).", "r²SCAN+rVV10 single point with independent-particle optics (4 atoms, 338 k-points, 169-point k-mesh for the optics, 54 bands, k·p interpolation between the k-points): 22 s on 4 vCPUs (AMD EPYC).", "r²SCAN+rVV10 single point with independent-particle optics (4 atoms, 338 k-points, 1 k-point for the optics, 14 empty bands): 12 s on 4 vCPUs (AMD EPYC).", "Together these used 7.1 vCPU-minutes."]}}